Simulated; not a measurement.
{"formula": "Na2Ti3O7", "space_group": "P2_1/m", "property": "relaxed structure and ground state", "method": {"name": "PBEsol", "program": "VASP 6.6.1", "in_general": "The crystal is relaxed with density functional theory in VASP, a plane-wave PAW code, using PBEsol, a GGA functional, with spin. DFT starts from a learned potential's guess (PET-MAD or PET-OMat) where that lies near the starting structure, and from the starting structure too where the guess goes far. A few collinear magnetic orders are tried wherever a moment survives, and the relaxation keeps the starting symmetry unless such an order lowers it. All this is at 0 K, for perfectly ordered crystals, without zero-point energy, spin–orbit coupling, a Hubbard U or long-range dispersion forces. VASP gives the energies, forces and stresses, and our own optimiser moves the atoms and the cell, with the stress corrected for the finite cutoff."}, "values": {"volume_Å3_per_atom": 12.02, "density_g_per_cm3": 3.47, "formation_energy_eV_per_atom": -2.839, "band_gap_eV": 3.16, "least_direct_gap_eV": 3.16, "magnetic_order": "none"}, "structure": {"cell": {"a": 8.551, "b": 3.784, "c": 9.105, "beta": 101.73}, "sites": [["Na", "2e", -0.0017, 0.25, 0.1591], ["Na", "2e", 0.1813, 0.25, 0.5844], ["Ti", "2e", 0.5304, 0.25, 0.2797], ["Ti", "2e", 0.6461, 0.25, 0.9849], ["Ti", "2e", 0.7483, 0.25, 0.6771], ["O", "2e", 0.3036, 0.25, 0.3165], ["O", "2e", 0.4148, 0.25, 0.0431], ["O", "2e", 0.515, 0.25, 0.7541], ["O", "2e", 0.6476, 0.25, 0.4633], ["O", "2e", 0.7181, 0.25, 0.188], ["O", "2e", 0.8245, 0.25, 0.9086], ["O", "2e", 0.943, 0.25, 0.6523]], "relaxed_in": "PBEsol", "starting_structure": "a measured one from the Crystallography Open Database", "before_relaxation": {"space_group": "P2_1/m", "cell": {"a": 8.571, "b": 3.804, "c": 9.135, "beta": 101.57}, "sites": [["Na", "2e", 0.008, 0.25, 0.154], ["Na", "2e", 0.182, 0.25, 0.595], ["Ti", "2e", 0.5278, 0.25, 0.2806], ["Ti", "2e", 0.642, 0.25, 0.9811], ["Ti", "2e", 0.7467, 0.25, 0.673], ["O", "2e", 0.291, 0.25, 0.313], ["O", "2e", 0.405, 0.25, 0.031], ["O", "2e", 0.497, 0.25, 0.745], ["O", "2e", 0.64, 0.25, 0.473], ["O", "2e", 0.721, 0.25, 0.195], ["O", "2e", 0.814, 0.25, 0.885], ["O", "2e", 0.938, 0.25, 0.645]]}}, "measured": ["Measured at an unlisted temperature: a = 8.571 Å, b = 3.804 Å, c = 9.135 Å and β = 101.57° (Andersson and Wadsley, Acta Crystallographica 14, 1245, 1961; COD 2310331). The relaxed volume is 1.1% smaller. In the measured cell, the relaxed fractional coordinates put every atom within 0.22 Å of its measured place."], "notes_on_the_results": {"notes": ["Relaxed Na₂Ti₃O₇: space group P2_1/m, 24 atoms in the primitive cell, 12.02 Å³ per atom, 3.47 g/cm³", "Neighbours: Na1 has 7 O at 2.46 to 2.71 Å. Na2 has 9 O (3 at 2.25 to 2.48 and 6 at 2.81 to 2.96 Å). Ti1 and Ti2 have 6 O at 1.77 to 2.18 Å [TiO₆ octahedron, uneven bonds, angles 78 to 105°]. Ti3 has 6 O (1 at 1.72 and 5 at 1.95 to 2.25 Å) [TiO₆ octahedron, uneven bonds, angles 77 to 104°]. O1 has 3 Ti (2 at 1.95 and 1 at 2.03 Å) and 2 Na at 2.71 and 2.84 Å. O2 and O3 have 4 Ti at 1.94 to 2.25 Å. O4 has 2 Ti at 1.77 and 1.96 Å (172° apart) and 2 Na at 2.48 Å. O5 has 2 Ti at 1.83 and 1.95 Å (107° apart) and 3 Na (1 at 2.46 and 2 at 2.81 Å). O6 has 2 Ti at 1.80 and 2.08 Å (106° apart) and 3 Na (1 at 2.46 and 2 at 2.58 Å). O7 has 1 Ti at 1.72 Å and 5 Na (1 at 2.25, 2 at 2.54 and 2 at 2.90 Å). The shortest Na–Ti distance is 3.03 Å, Ti–Ti 3.04 Å and Na–Na 3.47 Å.", "DFT ends in this structure both from the starting structure and from a learned potential's guess.", "Formation energy: −2.839 eV per atom, from bcc Na (space group Im-3m), ω-Ti (space group P6/mmm; PBEsol puts this form 14 meV per atom lower than hcp Ti) and O₂ molecules.", "Magnetism: no moments survive from a start with parallel spins.", "Band gap (PBEsol): 3.16 eV, direct, at Γ. The conduction bands are as low at the zone-boundary point k = (0, 0, 0.5), to within 0.01 eV. Here k is in the reciprocal axes of the conventional cell."]}, "run_times": {"this_calculation": ["The learned potential PET-MAD, first guess at the structure, which DFT may not use (24 atoms): 17 s on 4 vCPUs (Intel Xeon).", "VASP, PBEsol single point, 3 runs (24 atoms): from 65 s (16 k-points, spin-polarised, light settings) to 2.5 min (72 k-points) on 32 vCPUs (AMD EPYC), summing to 5.1 min.", "The learned potential PET-OMat, finite-difference Hessian to precondition DFT's relaxation, 2 runs (24 atoms): 14 s each on 4 vCPUs (AMD EPYC).", "VASP, PBEsol relaxation, 2 runs (24 atoms): 93 s (16 k-points, 3 steps) and 5.4 min (12 k-points, 9 steps) on 32 vCPUs.", "VASP, PBEsol single point with band energies (24 atoms, 36 k-points, bands at 130 k-points): 8.0 min on 32 vCPUs (AMD EPYC).", "Together these used 11 vCPU-hours."]}}